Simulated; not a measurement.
{"material": "A free film of rutile (P4₂/mnm) SnO2 with (001) faces, 10 layers of cations thick, at its crystal's own lattice, with 1 × (HF taken up) on each face of the cell", "series": ["A free film of rutile (P4₂/mnm) SnO2 with (001) faces, 10 layers of cations thick, at its crystal's own lattice, with both faces ended alike. What changes is the ending."], "method": "Plane-wave PAW DFT in VASP 6.6.1, with static nuclei and a 600 eV cutoff, on a neutral periodic film of Sn10O20F2H2 with 14 Å of vacuum and a dipole correction. It was cut from the crystal's r²SCAN+rVV10 structure (indexed on a cell of 4.748, 4.748 and 3.201 Å at 90.0°, 90.0° and 90.0°), with a face of 4.748 × 4.748 Å at 90.0°. Energies are on a 2×4 k-mesh that is shifted off Γ. Levels are on a 4×4 one with Γ, which can miss a band's edge, and so are HSE06's energies, as differences from r²SCAN+rVV10's. One-shot HSE06 is HSE06's energy and levels on r²SCAN+rVV10's orbitals, without self-consistency. There is no vibrational energy, substrate or electrode. The learned potential PET-MAD, with an electrostatic term of ours, relaxed 423 arrangements of a face on 1 cut of the crystal, with the inside held, and then 34 whole films. With its steps, r²SCAN+rVV10 relaxed 1 structure. No larger cell was searched, and no other phase unless the film fell into it. Every atom was free, with no symmetry. The other functionals' values are single points on that structure and on its crystal's. By our own marks, a film keeps its phase if at most a twentieth of its middle layers' bonds break, as few are new, and as vectors they lie within 0.35 Å of the crystal's on average. A bond that moves by over 1.2 Å counts as broken.", "known_errors": ["We have no measured energy for this sort of ending.", "The crystals' ionisation energies in HSE06, one-shot or self-consistent, against 9 from photoemission on oxides and GaN: 7% off on average (our mark is 10%), and 3 are too large in size; the changes between them are 71% off (mark 50%), and 24 of 27 go the right way. This missed our marks.", "A search with twice the effort, from another seed, found a lower form, by over 0.02 J/m², in 3 of 34 films with an ending or moved ions that keep their phase. The largest gain was 0.09 J/m², or 8% of their mean surface energy.", "The records give the forms so found, but a film with no such start may have missed as much.", "With hydrogen on the faces, the levels depend on which of several nearly tied arrangements is lowest. In 33 of our first 94 watered films with several forms, those within 0.1 eV of each other differed by over 0.5 eV in the vacuum's step, and by up to 1.9 eV, or 30% of an ionisation energy.", "In PBEsol, Quantum ESPRESSO's energies for each area differ from VASP's by 1.1% on average, in 82 of our bare films.", "On average over the 16 of our bare SnO2 films that had both, one-shot HSE06 differs from self-consistent HSE06 by 1.1% in the energy for each area, +0.05 eV (+0.6%) in the ionisation energy and +0.01 eV (+0.5%) in the gap."], "thickness_at_the_crystal's_density_nm": 1.6, "r²SCAN+rVV10_phase": "Of the 36 bonds that its middle has as cut, it has broken 0, and it has made 0 new. As vectors they lie 0.02 Å from the crystal's. The coordination there is 6.0. So it keeps its phase.", "energies": {"about": "The film's energy over that of its crystal and the gases, for the area of its two faces, so it's their mean. The cell takes up 2 HF, as free molecules at 0 K.", "surface_energy_J_per_m2": {"r²SCAN+rVV10": 0.706, "r²SCAN": 0.557, "PBEsol": 0.518, "LDA": 0.552, "one-shot HSE06": 0.542, "spread_as_percent_of_the_main_value": 27}, "the_compound's_usual_phase": "rutile (P4₂/mnm)", "the_film's_energy_over_that_phase's_crystal_and_the_gases_meV_per_cation": {"r²SCAN+rVV10": 198.6, "r²SCAN": 156.6, "PBEsol": 145.8, "LDA": 155.3, "one-shot HSE06": 152.6}, "coverage": "4.44 × (HF taken up) per nm²", "energy_of_the_change_from_the_bare_film_eV": {"for": "each (HF taken up)", "r²SCAN+rVV10": -2.307, "r²SCAN": -2.225, "PBEsol": -2.058, "LDA": -2.368, "one-shot HSE06": -2.12, "methods_agree_on_the_sign": "yes"}}, "r²SCAN+rVV10_stress": {"about": "The film's stress beyond its crystal's, as the mean of its two faces. It's positive where a face would shrink, and x is along the cell's first axis.", "surface_stress_N_per_m": {"xx": -0.21, "yy": -0.06, "xy": 0.02}}, "levels_eV": {"the_top's_vacuum_over_the_bottom's": {"r²SCAN+rVV10": 0.06, "r²SCAN": 0.06, "PBEsol": 0.06, "LDA": 0.05}, "about_the_edges": "Against the vacuum beside each face. The film's own edges are its last filled and first empty levels, wherever in the film they lie. The crystal's edges are those of the bulk, placed by the mean potential at the middle layers' cations, so they leave out surface states and confinement.", "the_film's_own_edges": {"r²SCAN+rVV10": {"top": {"ionisation_energy": 8.56, "electron_affinity": 6.46}, "bottom": {"ionisation_energy": 8.5, "electron_affinity": 6.4}, "gap": 2.09}, "one-shot HSE06": {"top": {"ionisation_energy": 9.43, "electron_affinity": 6.25}, "bottom": {"ionisation_energy": 9.37, "electron_affinity": 6.19}, "gap": 3.18}}, "the_crystal's_edges": {"r²SCAN+rVV10": {"top": {"ionisation_energy": 8.51, "electron_affinity": 6.73}, "bottom": {"ionisation_energy": 8.45, "electron_affinity": 6.67}, "gap": 1.78}, "one-shot HSE06": {"top": {"ionisation_energy": 9.38, "electron_affinity": 6.51}, "bottom": {"ionisation_energy": 9.32, "electron_affinity": 6.46}, "gap": 2.87}}, "change_in_the_crystal's_ionisation_energy_from_the_bare_film_as_the_faces'_mean": {"r²SCAN+rVV10": 1.87, "one-shot HSE06": 1.86, "methods_agree_on_the_sign": "yes"}}, "r²SCAN+rVV10_structure": {"about": "Coordinations are Hoppe's effective ones, with their weighted bond lengths. An anion's charge is Bader's, with its hydrogens'. A face's anions are those down to 1.2 Å under its outer layer of cations.", "space_group_within_0.05_A": "P1", "its_cut_leaves_two_like_faces": true, "the_crystal": {"coordination": 6.0, "bond_A": 2.061, "bader_charge_e": 2.6, "anions": ["4 O on 3 cations at 2.06 Å, -1.30 e"]}, "layers_of_cations_from_the_top": {"coordination": [4.8, 5.9, 6.0, 6.0, 6.0, 6.0, 6.0, 6.0, 5.9, 4.8], "bond_A": [1.992, 2.057, 2.061, 2.061, 2.06, 2.06, 2.061, 2.06, 2.057, 1.992], "bader_charge_e": [2.56, 2.6, 2.6, 2.6, 2.6, 2.6, 2.6, 2.6, 2.6, 2.56]}, "spacings_between_them_A": [1.491, 1.659, 1.566, 1.624, 1.579, 1.624, 1.565, 1.66, 1.488], "their_changes_from_the_crystal's_percent": [-6.8, 3.7, -2.2, 1.5, -1.3, 1.5, -2.2, 3.7, -7.0], "each_face's_anions_and_any_foreign_ones_inside": {"top": ["1 F on 1 cation at 1.91 Å, -0.69 e", "1 O on 2 cations at 1.97 Å, -1.24 e", "1 OH on 2 cations at 2.10 Å, -0.63 e"], "bottom": ["1 F on 1 cation at 1.91 Å, -0.70 e", "1 O on 2 cations at 1.97 Å, -1.24 e", "1 OH on 2 cations at 2.11 Å, -0.63 e"]}, "cell_A": [[4.748, 0.0, 0.0], [0.0, 4.748, 0.0], [0.0, 0.0, 32.0]], "fractional_positions": {"F": "0.4497 0.4728 0.7813; 0.0682 0.9505 0.2187", "H": "0.1573 0.8437 0.7505; 0.3415 0.3422 0.2490", "O": "0.8194 0.1876 0.7257; 0.2261 0.7962 0.7229; 0.7009 0.6893 0.6746; 0.3067 0.3018 0.6738; 0.1927 0.8089 0.6257; 0.8027 0.1954 0.6245; 0.3039 0.3089 0.5745; 0.6937 0.6965 0.5744; 0.1945 0.8074 0.5250; 0.8052 0.1950 0.5249; 0.6941 0.6947 0.4745; 0.3048 0.3072 0.4745; 0.8053 0.1957 0.4250; 0.1954 0.8083 0.4250; 0.6971 0.6935 0.3749; 0.3066 0.3075 0.3738; 0.1936 0.8003 0.3259; 0.7983 0.1867 0.3247; 0.2690 0.2976 0.2765; 0.6786 0.6869 0.2738", "Sn": "0.5199 0.4691 0.7225; 0.9922 0.0069 0.6759; 0.4989 0.5039 0.6240; 0.0004 0.0012 0.5751; 0.5000 0.5009 0.5244; 0.9994 0.0006 0.4750; 0.4987 0.5006 0.4243; 0.9999 0.0029 0.3754; 0.5073 0.5045 0.3235; 0.9820 0.9642 0.2770"}}, "run_times": ["a crystal's r²SCAN+rVV10 relaxation in VASP, with steps from PET-MAD (6 atoms): 398 s on 16 vCPUs (AMD EPYC).", "a search of the faces with the learned potential PET-MAD, 5 runs (30 to 34 atoms): 68 to 255 s each on 16 vCPUs (AMD EPYC, Intel Xeon).", "a film's r²SCAN+rVV10 relaxation in VASP, with steps from PET-MAD, 7 runs (30 to 34 atoms): 1,880 to 7,079 s each on 16 vCPUs (AMD EPYC, Intel Xeon).", "relaxations with the learned potential PET-MAD (34 atoms): 34 s on 8 vCPUs (Intel Xeon).", "a film's single points in VASP, in r²SCAN+rVV10, r²SCAN, PBEsol and the LDA, with Bader's charges by critic2, 2 runs (30 to 34 atoms): 736 to 1,088 s each on 16 vCPUs (AMD EPYC).", "a film's one-shot HSE06 single point in VASP, after one in r²SCAN+rVV10, 2 runs (30 to 34 atoms): 996 to 1,153 s each on 16 vCPUs (AMD EPYC).", "a crystal's single points in VASP, in r²SCAN+rVV10, r²SCAN, PBEsol and the LDA, with Bader's charges by critic2 (6 atoms): 355 s on 8 vCPUs (AMD EPYC).", "a crystal's one-shot HSE06 single point in VASP, after one in r²SCAN+rVV10 (6 atoms): 417 s on 8 vCPUs (AMD EPYC).", "a crystal's single points in VASP, in r²SCAN+rVV10, r²SCAN, PBEsol and the LDA, with Bader's charges by critic2 (6 atoms): 265 s on 16 vCPUs (Intel Xeon).", "a crystal's one-shot HSE06 single point in VASP, after one in r²SCAN+rVV10 (6 atoms): 343 s on 16 vCPUs (AMD EPYC).", "a molecule's r²SCAN+rVV10 relaxation in VASP, and its single points in the other functionals (2 atoms): 496 s on 16 vCPUs (AMD EPYC)."]}